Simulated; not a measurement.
{"formula": "Ba2Au7Ga", "space_group": "P-4m2", "property": "Bader charges", "method": {"name": "r²SCAN, with Bader's analysis of the density", "program": "our DFT code", "known_error": "In our tests on over 100 crystals, our DFT code's and VASP's mean charges of an element differed by 0.01 e in the median, and by about 0.3 e at most, in perchlorates, where our DFT code's match a calculation with all the electrons."}, "notes": ["Sites are numbered by element in the order of the structure's list, and are given only where an element's atoms differ by 0.05 e or more.", "A Bader charge is not an oxidation state: in a salt it's usually smaller, and in an alloy it also counts how the atoms share the space.", "Our own script averages the atoms' charges, and gives any maximum of the density on a bond between two like atoms of a non-metal or metalloid to those atoms.", "Electrons between the atoms, as in an electride, count as an atom's unless the density has a maximum there.", "The values leave out spin–orbit coupling."], "values": {"mean_charges_e": {"Ba": 1.42, "Au": -0.46, "Ga": 0.39}, "charges_of_unlike_sites_e": {"Au1": -0.36, "Au2": -0.35, "Au3": -0.38, "Au4": -0.64, "Au5": -0.43}, "mean_basin_volumes_Å3": {"Ba": 26.2, "Au": 24.6, "Ga": 18.5}}, "structure": {"cell": {"a": 4.687, "c": 11.063}, "sites": [["Ba", "2g", 0, 0.5, 0.2428], ["Au", "1a", 0, 0, 0], ["Au", "1b", 0.5, 0.5, 0], ["Au", "1c", 0.5, 0.5, 0.5], ["Au", "2g", 0, 0.5, 0.6195], ["Au", "2g", 0, 0.5, 0.8622], ["Ga", "1d", 0, 0, 0.5]], "relaxed_in": "r²SCAN", "starting_structure": "a calculated one from the Alexandria database"}, "ground_state": {"method": "r²SCAN", "program": "our DFT code", "energy_above_hull_meV_per_atom": 68, "magnetic_order": "none"}, "run_times": {"this_property": ["Our DFT code, r²SCAN single point with Bader charges (10 atoms, 384 k-points): 62 s on 4 vCPUs (Intel Xeon)."]}}